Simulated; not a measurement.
{"molecule": "Hf(NMe2)3(OH)", "what": "How tris(dimethylamido)(hydroxo)hafnium ionises, takes up an electron and breaks into ions, in the gas", "formula": "C6H19HfN3O", "ligands": {"NMe2": "dimethylamido", "OH": "hydroxo"}, "about": "Each species is calculated as one molecule in vacuum, in its lowest form found. Molecules are chosen to fill series, and some have never been made.", "series": ["The ions of Hf(OH)X3, in the gas", "The ions of Hf(NMe2)3X, in the gas", "The ions of Hf(NMe2)ₙ(OH), in the gas", "The ions of Hf(NMe2)₄₋ₙ(OH)ₙ, in the gas", "Ions by the loss of X from Hf(OH)X3, in the gas", "Ions by the loss of NMe2 from Hf(NMe2)3X, in the gas", "Ions by the loss of NMe2 from Hf(NMe2)ₙ(OH), in the gas", "Ions by the loss of NMe2 from Hf(NMe2)₄₋ₙ(OH)ₙ, in the gas", "Ions by the loss of OH from Hf(OH)X3, in the gas", "Ions by the loss of X from Hf(NMe2)3X, in the gas", "Ions by the loss of OH from Hf(NMe2)ₙ(OH), in the gas", "Ions by the loss of OH from Hf(NMe2)₄₋ₙ(OH)ₙ, in the gas"], "method": {"program": "PySCF 2.15.1, with density fitting. Our own code converges most of its orbitals, by direct minimisation, moves the atoms, and does some of its sums in a faster order.", "structures": "Relaxed in ωB97X-D3(BJ) and def2-TZVP (def2-SVP on C and H past 12 atoms), with core potentials beyond Kr, and with diffuse s and p functions for an anion. Differences of its forces gave the harmonic vibrations. Hirshfeld's charges and spins rest on spherical, spin-restricted Hartree–Fock atoms in their ground configurations, with fractional fillings.", "search": "A neutral's shapes, conformers and spins were searched with the learned potential OrbMol-v2, and then with DFT. Each ion was relaxed in its likely spins, first in def2-SVP, from the neutral's structure, from forms that the potential proposed and, with up to 8 atoms, from stretched and bent ones. NMe2⁺ also started with a hydrogen moved on to the radical's N, O or S. An ion is given in the lowest form that any start reached, even if its bonds changed. Other isomers weren't searched for, and may lie lower.", "energies": "Differences of single points on those structures, with all electrons and scalar relativity (X2C), in x2c-TZVPPall with diffuse s, p and d functions (on H, x2c-TZVPall with a diffuse s). Each electronic state is the lowest found in ωB97X-D3(BJ), and the other methods start from it. Open shells are unrestricted, and so is a singlet where that was found to lower it. The main method is ωB97M-V, whose VV10 term is added after convergence, and B2GP-PLYP is a double hybrid. Each species has the spin that is lowest in ωB97M-V, unless all three other functionals put another lower. PBE0, and r²SCAN more so, tend to spread a hole or an extra electron too widely, which makes such ions too stable. An anion counts only if it holds its electron, in ωB97M-V and at its own structure, since the energy of one that doesn't depends on the basis.", "shared_terms": "Every method's value includes the same spin–orbit shift, from two-component X2C with Boettger's screening, in a split-valence basis, with 30% exact and 70% non-collinear Slater exchange, whose spin part is scaled where a transition metal's spin would otherwise change. In tests that scaling itself lowered a state by up to 0.14 eV (2% of an ionisation energy), and which states had it isn't recorded. The shift can also miss much of a degenerate level's lowering, which matters most in small radicals of heavy metals. Adiabatic values and thresholds are for 0 K, with the same unscaled zero-point energies. Vertical ones have none. An affinity is positive where the anion lies below the neutral.", "neutrals_whose_search_was_refined_in_PBE0-D3(BJ)_in_dft": ["Hf(NMe2)3(OH)", "Hf(NMe2)2(OH)", "NMe2", "Hf(NMe2)3", "OH"]}, "checks_against_measurements": ["On 24 measured vertical ionisation energies of transition metals' compounds (d⁰ and d¹⁰ halides and oxides, metallocenes and two carbonyls), ωB97M-V is off by a mean of 0.22 eV (2.3%), which passes the limit of 5% that was set beforehand, as do its trends. It had no case like this one, so this counts as unchecked.", "On 23 measured adiabatic ionisation energies of transition metals' compounds (small oxides, carbonyls, Cp compounds and three monofluorides), ωB97M-V is off by a mean of 0.22 eV (2.9%), which passes the limit of 5% that was set beforehand, as do its trends. It had no case like this one, so this counts as unchecked.", "On 36 measured adiabatic electron affinities of transition metals' compounds (mostly oxides and carbonyls, with only two halides), ωB97M-V is off by a mean of 0.20 eV (9.8%), which passes the limit of 12% that was set beforehand, as do its trends. It had no case like this one, so this counts as unchecked.", "On 14 measured vertical detachment energies (two thirds of them of metal halides' closed-shell anions), ωB97M-V is off by a mean of 0.13 eV (2.7%), but that is too few to judge. It gave no value for 1 more. Its mean signed error is -2.0%, and its largest is 0.22 eV. Its differences between related molecules are 17% off, and 5 of the 5 that are clearly not zero have the right sign. The other methods' mean errors are PBE0-D3(BJ) 11.1% on 14, r²SCAN-D4 15.0% on 14, B2GP-PLYP-D3(BJ) 5.4% on 14, CCSD(T) 1.2% on 14.", "On 16 measured thresholds of dissociative ionisation (of halomethanes, three hydrides and three carbonyls), ωB97M-V is off by a mean of 0.25 eV (2.1%), which passes the limit of 3% that was set beforehand, as do its trends. It had no case like this one, so this counts as unchecked.", "Vertical affinities and the other thresholds have no check of their own."], "check_of_the_search": "120 of these molecules, of up to 25 atoms, were drawn at random and calculated again from other starts, with twice the search. Of 63 main-group ones, 59 kept their ionisation energies and adiabatic affinity within 0.05 eV (about 0.5% of an ionisation energy), and in 1 a value changed by over 0.2 eV or only one search found the ion. Of 57 with a transition metal, 54 kept their ionisation energies and adiabatic affinity within 0.05 eV (about 0.5% of an ionisation energy), and in none a value changed by over 0.2 eV or only one search found the ion.", "check_in_a_second_code": "Psi4 1.11 repeated ωB97M-V's single points for 56 small molecules drawn at random, from its own first guess and with no search for the electronic state. Of 99 adiabatic ionisation energies and affinities, 88 agree within 0.02 eV (about 0.2% of an ionisation energy, or 1% of an affinity), and 9 differ by over 0.1 eV. In 8 of those Psi4's total energies are the higher, as they would be if it stopped in a higher state. The median difference is 0.3 meV. ", "doubts": ["Some of these results are doubtful; see the notes after them."], "ionisation": {"vertical_ionisation_energy": {"eV": {"ωB97M-V": 7.81, "PBE0-D3(BJ)": 7.38, "r²SCAN-D4": 7.06, "B2GP-PLYP-D3(BJ)": 7.79}, "agreement": "They agree on its sign, and span 0.75 eV (10% of ωB97M-V's).", "of_which_eV": {"spin–orbit": -0.01}}, "adiabatic_ionisation_energy": {"eV": {"ωB97M-V": 7.09, "PBE0-D3(BJ)": 6.86, "r²SCAN-D4": 6.72, "B2GP-PLYP-D3(BJ)": 7.04}, "agreement": "They agree on its sign, and span 0.37 eV (5% of ωB97M-V's).", "of_which_eV": {"zero-point": 0.02, "spin–orbit": 0.01}}, "the_ion's_relaxation_from_the_neutral's_structure_in_ωB97M-V_eV": -0.76, "the_orbital_that_is_emptied_in_ωB97M-V": {"percent_on": {"N 2p": 69, "H 1s": 18, "Hf 5d": 7}, "rms_radius_Å": 1.6, "without_that_electron_it_is_a": "doublet"}}, "attachment": {"adiabatic_electron_affinity": {"eV": {"ωB97M-V": -0.69, "PBE0-D3(BJ)": -0.54, "r²SCAN-D4": -0.48, "B2GP-PLYP-D3(BJ)": -0.64}, "agreement": "They agree on its sign, and span 0.21 eV (30% of ωB97M-V's).", "of_which_eV": {"zero-point": 0.03, "spin–orbit": -0.03}}, "anion's_vertical_detachment_energy": {"eV": {"ωB97M-V": 0.18, "PBE0-D3(BJ)": 0.32, "r²SCAN-D4": 0.36, "B2GP-PLYP-D3(BJ)": 0.22}, "agreement": "They agree on its sign, and span 0.18 eV (100% of ωB97M-V's).", "of_which_eV": {"spin–orbit": 0.0}}, "the_extra_electron's_orbital_in_the_relaxed_anion_in_ωB97M-V": {"percent_on": {"Hf 5d": 29, "Hf 6s": 23, "H 1s": 4, "beyond the free atoms' filled and partly filled shells": 33}, "rms_radius_Å": 2.9, "without_that_electron_it_is_a": "singlet"}, "notes": ["At the neutral's structure, Hf(NMe2)3(OH)⁻ isn't bound in these calculations, so no vertical affinity is given.", "In ωB97M-V the anion lies above the neutral and a free electron, so it's at best metastable."]}, "breaking": {"a_threshold_is": "The least energy that an electron has to bring, for two parts at rest in their lowest forms. An ion can appear later than that, since no barrier or rate of breaking is calculated, and attachment happens only at the molecule's resonances, which aren't calculated either. A negative threshold means that the step gives out energy. To break a bond into neutrals or an ion pair, an electron usually has to excite the molecule first, which can take several eV more than the energy given. Only the breaks that are listed were calculated, and another, such as one within a ligand or the loss of H2 or HX, may need less.", "breaks": [{"parts": [{"species": "Hf(NMe2)2(OH)", "name": "bis(dimethylamido)(hydroxo)hafnium", "spins": {"Hf(NMe2)2(OH)": "doublet", "Hf(NMe2)2(OH)⁺": "singlet", "Hf(NMe2)2(OH)⁻": "singlet"}, "in_ωB97M-V_eV": {"adiabatic ionisation energy": 5.55, "adiabatic electron affinity": 0.26}}, {"species": "NMe2", "name": "dimethylaminyl radical", "spins": {"NMe2": "doublet", "NMe2⁺": "singlet", "NMe2⁻": "singlet"}, "in_ωB97M-V_eV": {"adiabatic ionisation energy, to NMe2⁺ (rearranged)": 5.76, "adiabatic electron affinity": 0.47}, "notes": ["NMe2⁺ has 1 stretched or broken C–H bond (1.97 Å) and 1 new N–H contact at a bonding distance (1.02 Å).", "In the search's def2-SVP, the lowest form with the neutral's bonds is a triplet 3.2 eV higher, which may not be a minimum."]}], "thresholds": [{"bond dissociation energy at 0 K": "Hf(NMe2)3(OH) → Hf(NMe2)2(OH) + NMe2", "eV": {"ωB97M-V": 4.12, "PBE0-D3(BJ)": 3.91, "r²SCAN-D4": 3.83, "B2GP-PLYP-D3(BJ)": 4.17}, "agreement": "They agree on its sign, and span 0.34 eV (8% of ωB97M-V's).", "of_which_eV": {"zero-point": -0.1, "spin–orbit": 0.06}}, {"dissociative ionisation": "e⁻ + Hf(NMe2)3(OH) → Hf(NMe2)2(OH)⁺ + NMe2 + 2 e⁻", "eV": {"ωB97M-V": 9.67, "PBE0-D3(BJ)": 9.48, "r²SCAN-D4": 9.42, "B2GP-PLYP-D3(BJ)": 9.68}, "agreement": "They agree on its sign, and span 0.26 eV (3% of ωB97M-V's).", "of_which_eV": {"zero-point": -0.03, "spin–orbit": 0.02}, "dissociation_energy_of_Hf(NMe2)3(OH)⁺_into_these_in_ωB97M-V_eV": 2.58}, {"dissociative ionisation": "e⁻ + Hf(NMe2)3(OH) → Hf(NMe2)2(OH) + NMe2⁺ (rearranged) + 2 e⁻", "eV": {"ωB97M-V": 9.87, "PBE0-D3(BJ)": 9.8, "r²SCAN-D4": 9.82, "B2GP-PLYP-D3(BJ)": 9.9}, "agreement": "They agree on its sign, and span 0.10 eV (1% of ωB97M-V's).", "of_which_eV": {"zero-point": 0.05, "spin–orbit": 0.06}, "dissociation_energy_of_Hf(NMe2)3(OH)⁺_into_these_in_ωB97M-V_eV": 2.79}, {"dissociative attachment": "e⁻ + Hf(NMe2)3(OH) → Hf(NMe2)2(OH)⁻ + NMe2", "eV": {"ωB97M-V": 3.86, "PBE0-D3(BJ)": 3.69, "r²SCAN-D4": 3.64, "B2GP-PLYP-D3(BJ)": 3.87}, "agreement": "They agree on its sign, and span 0.23 eV (6% of ωB97M-V's).", "of_which_eV": {"zero-point": -0.16, "spin–orbit": 0.06}, "dissociation_energy_of_Hf(NMe2)3(OH)⁻_into_these_in_ωB97M-V_eV": 3.17}, {"dissociative attachment": "e⁻ + Hf(NMe2)3(OH) → Hf(NMe2)2(OH) + NMe2⁻", "eV": {"ωB97M-V": 3.65, "PBE0-D3(BJ)": 3.51, "r²SCAN-D4": 3.42, "B2GP-PLYP-D3(BJ)": 3.71}, "agreement": "They agree on its sign, and span 0.29 eV (8% of ωB97M-V's).", "of_which_eV": {"zero-point": -0.18, "spin–orbit": 0.06}, "dissociation_energy_of_Hf(NMe2)3(OH)⁻_into_these_in_ωB97M-V_eV": 2.96}, {"ion pair": "e⁻ + Hf(NMe2)3(OH) → Hf(NMe2)2(OH)⁺ + NMe2⁻ + e⁻", "eV": {"ωB97M-V": 9.2, "PBE0-D3(BJ)": 9.09, "r²SCAN-D4": 9.02, "B2GP-PLYP-D3(BJ)": 9.22}, "agreement": "They agree on its sign, and span 0.20 eV (2% of ωB97M-V's).", "of_which_eV": {"zero-point": -0.11, "spin–orbit": 0.02}}]}, {"parts": [{"species": "Hf(NMe2)3", "name": "tris(dimethylamido)hafnium", "spins": {"Hf(NMe2)3": "doublet", "Hf(NMe2)3⁺": "singlet", "Hf(NMe2)3⁻": "singlet"}, "in_ωB97M-V_eV": {"adiabatic ionisation energy": 5.23, "adiabatic electron affinity": 0.11}}, {"species": "OH", "name": "hydroxyl radical", "spins": {"OH": "doublet", "OH⁺": "triplet", "OH⁻": "singlet"}, "in_ωB97M-V_eV": {"adiabatic ionisation energy": 12.98, "adiabatic electron affinity": 1.7}}], "thresholds": [{"bond dissociation energy at 0 K": "Hf(NMe2)3(OH) → Hf(NMe2)3 + OH", "eV": {"ωB97M-V": 5.84, "PBE0-D3(BJ)": 5.6, "r²SCAN-D4": 5.63, "B2GP-PLYP-D3(BJ)": 5.82}, "agreement": "They agree on its sign, and span 0.24 eV (4% of ωB97M-V's).", "of_which_eV": {"zero-point": -0.09, "spin–orbit": 0.04}}, {"dissociative ionisation": "e⁻ + Hf(NMe2)3(OH) → Hf(NMe2)3⁺ + OH + 2 e⁻", "eV": {"ωB97M-V": 11.07, "PBE0-D3(BJ)": 10.84, "r²SCAN-D4": 10.88, "B2GP-PLYP-D3(BJ)": 10.99}, "agreement": "They agree on its sign, and span 0.23 eV (2% of ωB97M-V's).", "of_which_eV": {"zero-point": -0.02, "spin–orbit": 0.01}, "dissociation_energy_of_Hf(NMe2)3(OH)⁺_into_these_in_ωB97M-V_eV": 3.99}, {"dissociative ionisation": "e⁻ + Hf(NMe2)3(OH) → Hf(NMe2)3 + OH⁺ + 2 e⁻", "eV": {"ωB97M-V": 18.82, "PBE0-D3(BJ)": 18.55, "r²SCAN-D4": 18.62, "B2GP-PLYP-D3(BJ)": 18.75}, "agreement": "They agree on its sign, and span 0.27 eV (1% of ωB97M-V's).", "of_which_eV": {"zero-point": -0.13, "spin–orbit": 0.04}, "dissociation_energy_of_Hf(NMe2)3(OH)⁺_into_these_in_ωB97M-V_eV": 11.73}, {"dissociative attachment": "e⁻ + Hf(NMe2)3(OH) → Hf(NMe2)3⁻ + OH", "eV": {"ωB97M-V": 5.73, "PBE0-D3(BJ)": 5.5, "r²SCAN-D4": 5.55, "B2GP-PLYP-D3(BJ)": 5.61}, "agreement": "They agree on its sign, and span 0.23 eV (4% of ωB97M-V's).", "of_which_eV": {"zero-point": -0.18, "spin–orbit": 0.06}, "dissociation_energy_of_Hf(NMe2)3(OH)⁻_into_these_in_ωB97M-V_eV": 5.04}, {"dissociative attachment": "e⁻ + Hf(NMe2)3(OH) → Hf(NMe2)3 + OH⁻", "eV": {"ωB97M-V": 4.14, "PBE0-D3(BJ)": 4.02, "r²SCAN-D4": 4.02, "B2GP-PLYP-D3(BJ)": 4.08}, "agreement": "They agree on its sign, and span 0.12 eV (3% of ωB97M-V's).", "of_which_eV": {"zero-point": -0.08, "spin–orbit": 0.04}, "dissociation_energy_of_Hf(NMe2)3(OH)⁻_into_these_in_ωB97M-V_eV": 3.45}, {"ion pair": "e⁻ + Hf(NMe2)3(OH) → Hf(NMe2)3⁺ + OH⁻ + e⁻", "eV": {"ωB97M-V": 9.37, "PBE0-D3(BJ)": 9.26, "r²SCAN-D4": 9.26, "B2GP-PLYP-D3(BJ)": 9.25}, "agreement": "They agree on its sign, and span 0.12 eV (1% of ωB97M-V's).", "of_which_eV": {"zero-point": -0.01, "spin–orbit": 0.01}}]}], "notes": ["In ωB97M-V the lowest dissociative ionisation here is e⁻ + Hf(NMe2)3(OH) → Hf(NMe2)2(OH)⁺ + NMe2 + 2 e⁻, at 9.67 eV. It's the lowest in the other methods too.", "In ωB97M-V the lowest dissociative attachment here is e⁻ + Hf(NMe2)3(OH) → Hf(NMe2)2(OH) + NMe2⁻, at 3.65 eV. It's the lowest in the other methods too."]}, "structures": [{"species": "Hf(NMe2)3(OH)", "spin": "singlet", "in_ωB97X-D3(BJ)": {"parts": [{"part": "Hf", "count": 1, "Hirshfeld_charge_e": 0.73}, {"part": "NMe2", "count": 3, "distances_Å": {"Hf–N": 2.04}, "Hirshfeld_charge_e": -0.16}, {"part": "OH", "count": 1, "distances_Å": {"Hf–O": 1.957}, "Hirshfeld_charge_e": -0.24}], "angles_degrees": {"N–Hf–N": [107], "N–Hf–O": [112]}, "zero_point_energy_eV": 6.997, "atoms_Å": "Hf 0.000 0.000 0.000; C 2.404 0.863 1.503; N 1.013 1.213 1.290; C 0.582 2.345 2.077; H 2.684 -0.013 0.888; H 3.089 1.687 1.221; H 2.615 0.598 2.559; H 0.701 2.164 3.165; H -0.481 2.559 1.884; H 1.159 3.260 1.834; C -2.658 0.182 1.289; N -1.962 0.552 0.071; C -2.813 1.207 -0.896; H -1.971 -0.327 1.991; H -3.499 -0.514 1.099; H -3.066 1.065 1.819; H -3.239 2.150 -0.497; H -2.238 1.456 -1.802; H -3.666 0.566 -1.199; C 1.608 1.429 -2.344; N 0.679 0.424 -1.876; C 0.205 -0.452 -2.931; H 1.146 2.096 -3.098; H 2.505 0.977 -2.813; H 1.944 2.055 -1.503; H -0.493 -1.208 -2.524; H -0.342 0.103 -3.718; H 1.031 -1.004 -3.422; O 0.237 -1.890 0.448; H 0.355 -2.814 0.643"}}, {"species": "Hf(NMe2)3(OH)⁺", "spin": "doublet", "⟨S²⟩_in_ωB97M-V": 0.76, "starts_relaxed": {"by the learned potential": 36, "by DFT": 3}, "in_ωB97X-D3(BJ)": {"parts": [{"part": "Hf", "count": 1, "Hirshfeld_charge_e": 0.8, "Hirshfeld_spin": -0.01}, {"part": "NMe2", "count": 1, "distances_Å": {"Hf–N": 2.236}, "Hirshfeld_charge_e": 0.41, "Hirshfeld_spin": 0.91}, {"part": "NMe2", "count": 1, "distances_Å": {"Hf–N": 2.008}, "Hirshfeld_charge_e": -0.04, "Hirshfeld_spin": 0.01}, {"part": "NMe2", "count": 1, "distances_Å": {"Hf–N": 1.997}, "Hirshfeld_charge_e": 0.01, "Hirshfeld_spin": 0.08}, {"part": "OH", "count": 1, "distances_Å": {"Hf–O": 1.922}, "Hirshfeld_charge_e": -0.18, "Hirshfeld_spin": 0.0}], "angles_degrees": {"N–Hf–N": [98, 105, 115], "N–Hf–O": [105, 112, 119]}, "zero_point_energy_eV": 7.019, "atoms_Å": "Hf 0.000 0.000 0.000; C 2.576 0.478 1.846; N 1.393 1.128 1.338; C 1.258 2.523 1.671; H 2.630 -0.564 1.505; H 3.477 1.028 1.518; H 2.565 0.502 2.952; H 1.382 2.672 2.758; H 0.282 2.908 1.349; H 2.064 3.095 1.173; C -2.419 0.430 1.456; N -1.776 0.909 0.231; C -2.623 1.810 -0.533; H -1.757 -0.274 2.000; H -3.358 -0.110 1.245; H -2.643 1.261 2.147; H -2.862 2.721 0.045; H -2.127 2.114 -1.466; H -3.578 1.324 -0.803; C 0.742 1.749 -2.173; N 0.906 0.365 -1.742; C 1.644 -0.465 -2.682; H 0.172 1.824 -3.115; H 1.718 2.245 -2.317; H 0.190 2.332 -1.410; H 1.727 -1.492 -2.297; H 1.136 -0.502 -3.661; H 2.663 -0.069 -2.843; O 0.175 -1.834 0.548; H -0.042 -2.709 0.872"}}, {"species": "Hf(NMe2)3(OH)⁻", "spin": "doublet", "⟨S²⟩_in_ωB97M-V": 0.75, "starts_relaxed": {"by the learned potential": 36, "by DFT": 3}, "in_ωB97X-D3(BJ)": {"parts": [{"part": "Hf", "count": 1, "Hirshfeld_charge_e": 0.43, "Hirshfeld_spin": 0.64}, {"part": "NMe2", "count": 1, "distances_Å": {"Hf–N": 2.099}, "Hirshfeld_charge_e": -0.43, "Hirshfeld_spin": 0.18}, {"part": "NMe2", "count": 2, "distances_Å": {"Hf–N": 2.089}, "Hirshfeld_charge_e": -0.33, "Hirshfeld_spin": 0.04}, {"part": "OH", "count": 1, "distances_Å": {"Hf–O": 2.011}, "Hirshfeld_charge_e": -0.35, "Hirshfeld_spin": 0.1}], "angles_degrees": {"N–Hf–N": [98, 110], "N–Hf–O": [98, 152]}, "zero_point_energy_eV": 6.963, "atoms_Å": "Hf 0.000 0.000 0.000; C 2.140 1.020 2.268; N 1.134 1.238 1.260; C 0.852 2.649 1.095; H 2.336 -0.057 2.378; H 3.103 1.519 2.014; H 1.828 1.414 3.263; H 0.479 3.119 2.032; H 0.080 2.808 0.322; H 1.750 3.228 0.785; C -2.251 1.490 1.705; N -1.895 0.654 0.587; C -3.044 0.317 -0.221; H -1.378 1.661 2.353; H -3.042 1.024 2.332; H -2.642 2.485 1.389; H -3.519 1.213 -0.680; H -2.760 -0.368 -1.036; H -3.832 -0.199 0.371; C 1.596 1.824 -2.079; N 0.545 0.875 -1.817; C -0.225 0.581 -3.003; H 1.206 2.823 -2.382; H 2.264 1.484 -2.901; H 2.222 1.963 -1.185; H -0.988 -0.186 -2.793; H -0.747 1.479 -3.404; H 0.411 0.183 -3.824; O -0.523 -1.814 -0.692; H -0.152 -2.643 -0.382"}}], "notes_on_the_results": {"doubts": ["Hf(NMe2)3(OH)⁻ holds its electron so weakly that more diffuse functions might bind it markedly more."]}, "run_times": ["ωB97X-D3(BJ) relaxations of a neutral species, with its vibrations, and its single points in four functionals and with spin–orbit coupling, and its ions at that structure, its Hartree–Fock orbitals and its dipole in small fields, in PySCF, 2 runs (28 to 30 atoms): 2,471 to 3,734 s each on 16 vCPUs (AMD EPYC, Intel Xeon).", "search over the ions' shapes, conformers and spins, with the learned potential OrbMol-v2, 4 runs (9 to 30 atoms): 78 to 483 s each on 4 vCPUs (AMD EPYC).", "ωB97X-D3(BJ) relaxations of a cation, with its vibrations, and its single points in four functionals and with spin–orbit coupling, in PySCF, 2 runs (28 to 30 atoms): 1,725 to 2,508 s each on 16 vCPUs (AMD EPYC).", "ωB97X-D3(BJ) relaxations of an anion, with its vibrations, and its single points in four functionals and with spin–orbit coupling, in PySCF, 2 runs (28 to 30 atoms): 2,866 to 6,375 s each on 16 vCPUs (AMD EPYC).", "ωB97X-D3(BJ) relaxations of a neutral species, with its vibrations, and its single points in four functionals and with spin–orbit coupling, and its ions at that structure, its Hartree–Fock orbitals and its dipole in small fields, in PySCF (21 atoms): 1,857 s on 8 vCPUs (Intel Xeon).", "ωB97X-D3(BJ) relaxations of a cation, with its vibrations, and its single points in four functionals and with spin–orbit coupling, in PySCF (21 atoms): 2,022 s on 8 vCPUs (AMD EPYC).", "ωB97X-D3(BJ) relaxations of an anion, with its vibrations, and its single points in four functionals and with spin–orbit coupling, in PySCF (21 atoms): 2,561 s on 8 vCPUs (AMD EPYC).", "ωB97X-D3(BJ) relaxations of a neutral species, with its vibrations, and its single points in four functionals and with spin–orbit coupling, and its ions at that structure, its Hartree–Fock orbitals and its dipole in small fields, in PySCF, 2 runs (2 to 9 atoms): 21 to 333 s each on 4 vCPUs (AMD EPYC).", "ωB97X-D3(BJ) relaxations of a cation, with its vibrations, and its single points in four functionals and with spin–orbit coupling, in PySCF, 2 runs (2 to 9 atoms): 16 to 185 s each on 4 vCPUs (AMD EPYC, Intel Xeon).", "ωB97X-D3(BJ) relaxations of an anion, with its vibrations, and its single points in four functionals and with spin–orbit coupling, in PySCF, 2 runs (2 to 9 atoms): 16 to 236 s each on 4 vCPUs (AMD EPYC)."]}